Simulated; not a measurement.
{"material": "amorphous Ge₁₀Se₇₆S₁₄", "nominal_atomic_percent": {"Ge": 10.0, "S": 14.0, "Se": 76.0}, "how_its_cells_were_made": "A learned potential (a NEP) cooled 6 melts of about 100 atoms (starting temperature 1200 K) at 0.7 K/ps, under 0.3 GPa, and another, PET-MAD, annealed them. VASP, in r²SCAN+rVV10 without spin, then relaxed each glass's atoms and volume at 0 K. The melts were cooled under a load, which was chosen to bring six trial glasses near their measured densities. So fast a quench leaves more disorder than a real glass has, and the composition may really crystallise or unmix.", "cell": "Number 4 of 6. One cell's values scatter about the glass's.", "atoms_in_the_cell": {"Ge": 10, "S": 14, "Se": 76}, "structure": {"method": "A learned potential's quench, last relaxed in r²SCAN+rVV10 by our DFT code.", "cubic_cell_side_angstrom": 14.434, "positions_angstrom": {"Ge": [[1.34, 4.7, 7.75], [10.64, 7.03, 12.4], [1.26, 1.17, 8.45], [10.6, 12.19, 13.56], [2.48, 12.06, 12.02], [11.75, 9.49, 5.5], [10.82, 0.38, 11.23], [14.38, 1.85, 2.33], [1.92, 2.25, 5.06], [10.67, 3.71, 11.67]], "S": [[9.84, 14.34, 6.86], [10.53, 8.33, 7.0], [5.23, 6.04, 12.07], [3.46, 12.5, 10.03], [12.78, 0.94, 1.07], [10.08, 13.02, 10.18], [10.49, 5.68, 10.58], [5.9, 2.01, 11.21], [0.09, 13.66, 8.38], [0.99, 9.47, 10.07], [0.3, 6.69, 7.63], [2.01, 1.46, 1.52], [8.66, 7.99, 12.85], [1.28, 12.52, 7.11]], "Se": [[7.11, 7.96, 9.78], [4.05, 10.88, 13.39], [12.51, 11.78, 0.54], [3.08, 9.18, 7.19], [2.8, 7.59, 3.79], [13.15, 8.47, 14.35], [10.61, 12.35, 7.09], [14.19, 3.0, 8.28], [3.42, 6.3, 1.9], [12.11, 13.51, 2.08], [4.45, 7.23, 7.01], [8.57, 11.25, 14.41], [12.93, 6.27, 8.97], [5.13, 12.62, 1.89], [3.01, 1.13, 6.83], [6.18, 14.28, 11.86], [11.73, 1.17, 7.14], [11.86, 4.24, 3.17], [13.12, 0.97, 11.1], [5.97, 8.6, 0.64], [11.88, 8.34, 8.77], [12.85, 2.94, 12.37], [2.92, 12.54, 2.53], [8.44, 13.61, 2.96], [5.3, 0.44, 1.11], [12.41, 8.57, 12.11], [9.45, 4.19, 13.63], [0.41, 10.95, 11.62], [6.64, 7.82, 7.46], [9.1, 2.4, 1.8], [11.18, 5.69, 14.29], [5.9, 10.89, 11.9], [7.87, 9.28, 3.78], [3.68, 8.05, 0.35], [2.09, 3.48, 11.06], [6.84, 4.51, 7.53], [3.23, 2.5, 3.06], [13.84, 9.87, 6.52], [10.73, 11.5, 4.82], [5.26, 12.28, 7.13], [7.05, 0.17, 14.01], [6.86, 5.5, 1.08], [3.14, 4.64, 9.35], [6.71, 4.53, 5.19], [14.01, 9.03, 2.82], [5.5, 13.73, 5.38], [0.66, 6.93, 14.23], [0.83, 6.42, 12.0], [10.83, 3.33, 6.75], [9.36, 9.06, 0.25], [14.34, 1.14, 4.59], [9.56, 2.16, 10.32], [0.08, 11.88, 5.41], [3.99, 10.72, 5.74], [11.84, 8.34, 3.37], [7.24, 2.18, 7.82], [1.5, 13.65, 13.52], [12.3, 4.62, 5.49], [2.1, 4.57, 5.5], [2.31, 8.02, 11.03], [5.57, 4.57, 13.6], [11.13, 11.42, 11.33], [4.62, 10.58, 9.96], [7.06, 5.83, 10.73], [2.4, 1.18, 10.54], [8.87, 5.47, 4.86], [1.53, 11.91, 0.71], [0.55, 7.2, 4.04], [8.72, 7.1, 3.2], [10.24, 0.1, 13.51], [6.87, 3.4, 2.04], [9.34, 1.27, 3.79], [7.57, 12.59, 4.8], [13.99, 4.18, 2.21], [5.37, 1.62, 9.13], [5.69, 9.24, 2.95]]}}, "density": {"method": "The volume that VASP's r²SCAN+rVV10 gave after the learned potential's quench.", "known_error": "It was about 4% under the measured density in 32 chalcogenide glasses and films.", "g_per_cm3": 3.96}, "thermal_conductivity": {"method": "Calculated by the harmonic theory of Allen and Feldman, in r²SCAN+rVV10 without spin, by our plane-wave PAW DFT code. That relaxed the cell's atoms again at its volume, to 0.003 eV/Å, and found its force constants by perturbation theory, at 300 eV and Γ. They were interpolated to 4×4×4 wavevectors, with the long-ranged forces of the Born charges. A mode's diffusivity sums its couplings to the others by the heat flux, and we gave that sum's delta function a Gaussian's standard deviation of 0.38 meV, which is four spacings of the lower half of the modes. The modes have Bose–Einstein statistics, and the structure is frozen at every temperature. Anharmonicity, the long free paths of sound waves, any electrons' heat and a film's interfaces are left out.", "known_error": "It usually reads low, and it failed its check on changes. For about 35 chalcogenide glasses and films at room temperature, it gave a median of about 0.75 of the measured value, and 0.6 to 1.15 for eight in ten. Most bulk selenides read about 0.7, as did Ge₂Sb₂Te₅, the best-measured film, while one laboratory's films and two Te-rich glasses mostly read high. It followed the changes among bulk Ge–Ga–Se glasses, but among like tellurides it did worse than assuming none. Other temperatures are unchecked, and many such glasses soften or crystallise below 600 K.", "at_300_k_w_per_m_k": 0.13, "along_x_y_and_z_at_300_k_w_per_m_k": [0.106, 0.153, 0.132], "by_temperature_w_per_m_k": {"100 K": 0.121, "150 K": 0.127, "200 K": 0.129, "250 K": 0.13, "300 K": 0.13, "400 K": 0.131, "500 K": 0.131, "600 K": 0.132}}, "dielectric_response": {"method": "Perturbation theory in r²SCAN+rVV10 by our DFT code, on one shifted k-point, with the ions' part from the harmonic modes at Γ. One soft mode can dominate that part in a cell.", "known_error": "These weren't checked against measurements, and defect levels in a quenched cell's gap can inflate them. In 99 chalcogenide cells the electronic constant was a median 6% above that of a method in VASP, and the static one 9%.", "electronic_dielectric_constant": 6.71, "static_dielectric_constant": 8.18, "mean_born_charges_e": {"Ge": 2.36, "S": -0.8, "Se": -0.16}}, "run_times": ["r²SCAN+rVV10 relaxation, perturbation theory with a field and Allen–Feldman sums in our DFT code (100 atoms): 931 s on 16 vCPUs (AMD EPYC)."]}